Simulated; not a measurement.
{"property": "XPS core-level shifts at a defect", "host": "monoclinic HfO₂", "formula": "HfO2", "space_group": "P2_1/c", "defect": "Nb on a site of Hf next to an interstitial N", "symbol": "Nb_Hf–N_i(+2)", "charge": 2, "series": ["Core-level shifts of N in monoclinic HfO₂", "Core-level shifts of Nb in monoclinic HfO₂", "Core-level shifts of the host's atoms around a guest on a site of Hf next to an interstitial N in monoclinic HfO₂"], "method": "Every value is calculated by DFT, and not measured, in the plane-wave PAW program VASP 6.6.1. The cell has 144 sites, on a lattice from r²SCAN in our DFT code, with one mean-value k-point, a cutoff of 410 eV and the PAW files Hf_sv_GW, N, Nb_sv and O. The start is the lowest state of this charge in an earlier search of many sites, shapes and spins, in r²SCAN and HSE06. Its relaxation is in the meta-GGA r²SCAN, as a closed shell. That state's bonds, charges and core levels are used to choose at most three atoms, within 5.5 Å of the defect. On that structure, r²SCAN, the screened hybrid HSE06 and the GGA PBEsol give each one's binding energy as the difference of two total energies (ΔSCF), without and with a whole core hole. Its electron leaves the cell, the valence electrons relax, and the atoms and the other core electrons are held. The hole has no spin, and there is no spin–orbit coupling. Such an energy holds a constant of the PAW file, so only its shift is given, from a reference in the same supercell. Our own code aligns each cell with the perfect one by its far atoms' core levels, and takes out the potential of a charged defect's images, as Kumagai and Oba's point charges (Phys. Rev. B 89, 195205) in the crystal's calculated static permittivity. Bader charges are from critic2, with the smooth valence density summed in the whole density's basins, so they can differ from all-electron ones. The warm-ups start from neutral atoms' density, which in a charged cell draws a harmless warning from VASP's mixer (BRMIX).", "definitions": "A positive shift is to a higher binding energy. It's that between two peaks of one sample, with one Fermi level, in the limit of few defects. A defect that moves the Fermi level also moves all the peaks together, which isn't counted. A charged defect's own potential is counted, with no screening by free carriers or by a nearby defect of the other sign. The initial-state part is from the Kohn–Sham core level in the ground state, and the screening part is the rest, which is negative where the electrons screen the hole better than at the reference. The final state is the one that an SCF with a closed shell reached, and there are no satellites, widths or intensities. Few atoms lie beside a dilute defect, so a shift doesn't show that its peak could be seen. A small v is a vacancy.", "lab_check": "This method missed its lab check, whose mark was a mean miss of 25%. On 36 shifts of a host's atom with one or two known bonds changed, r²SCAN's mean miss was 0.63 eV, or 56% of the measured shifts' mean size (59% in HSE06 and 52% in PBEsol). Of the 34 that were measured at 0.3 eV or more, it gave 33 the right sign and 1 almost no shift, but it gave the smaller shift of Si–H in silicon the wrong sign. All are lines of O, C, Si, Ge or As, so no metal's line was checked, and none was measured at a lone defect in a bulk crystal. They are of the same bond at a surface, at an interface or in a film, where its strain, screening and charge differ. Our shift was too large in 13 of the 14 where our defect was charged (mostly O–H), and too small in 15 of the 22 where it was neutral. On 6 shifts between two forms of a guest, mostly in heavily doped or implanted samples, r²SCAN's mean miss was 2.55 eV (89%), with every sign right. Most of that miss is from two shifts in SiO₂ between forms of opposite charge, which it made about 2.5 times too large.", "known_error": "In our tests in r²SCAN, a cell about twice as large moved 35 shifts at 16 charged defects by a mean 0.02 eV (1.5% of their mean size) and at most 0.08, and 12 shifts at 6 neutral ones by a mean 0.04 eV (6%) and at most 0.15, at a deep defect in silicon. A cutoff of 600 eV with harder PAW files for the light elements moved 20 shifts by a mean 0.01 eV (0.7%). Like atoms' core levels in the perfect cells differ by up to 0.04 eV, and mostly by under 0.01, so a shift of under 0.1 eV means little. Searching 61 defects again, with three times the random moves, found a lower state at 7 of their 183 stable charges (4%).", "lines": [{"line": "N 1s", "atom": "N1", "which": "the defect's own N", "neighbours_in_r²SCAN": "2 O at 1.44 to 1.49 Å, 1 Nb at 2.07 Å and 1 Hf at 2.60 Å", "Bader_charge_in_r²SCAN_e": -0.07, "against": "the line of N_O(-1) in the same crystal", "shift_eV": {"r²SCAN": 6.26, "HSE06": 6.42, "PBEsol": 5.98}, "agreement_between_methods": "The three methods agree on the sign. They span 0.44 eV, or 7% of their mean size.", "parts_in_r²SCAN_eV": {"initial_state": 5.89, "screening": 0.37}, "alignment_and_images_included_in_r²SCAN_eV": 0.61, "reference_sites_in_r²SCAN": [{"neighbours": "4 Hf at 2.10 to 2.17 Å and 4 O at 2.57 to 2.70 Å", "Bader_charge_e": -1.7}]}, {"line": "Nb 3d", "atom": "Nb2", "which": "the defect's own Nb", "neighbours_in_r²SCAN": "7 O at 2.03 to 2.19 Å and 1 N at 2.07 Å", "Bader_charge_in_r²SCAN_e": 2.72, "against": "the line of Nb_Hf(+1) in the same crystal", "shift_eV": {"r²SCAN": -0.11, "HSE06": -0.15, "PBEsol": -0.1}, "agreement_between_methods": "The three methods don't settle the sign, as at least one is within 0.1 eV of zero. They span 0.05 eV, or 42% of their mean size.", "parts_in_r²SCAN_eV": {"initial_state": 0.02, "screening": -0.13}, "alignment_and_images_included_in_r²SCAN_eV": 0.24, "reference_sites_in_r²SCAN": [{"neighbours": "7 O at 1.93 to 2.24 Å", "Bader_charge_e": 2.83}]}, {"line": "O 1s", "atom": "O3", "which": "the O whose bonds the defect changes most, or one of several such, which is on or near a site of its own, 1.4 Å from the nearest part of the defect", "neighbours_in_r²SCAN": "1 N at 1.44 Å, 2 Hf at 2.16 to 2.41 Å and 1 Nb at 2.19 Å", "Bader_charge_in_r²SCAN_e": -0.89, "against": "the line of O on the same kind of site in the perfect crystal", "shift_eV": {"r²SCAN": 2.88, "HSE06": 2.98, "PBEsol": 2.81}, "shift_from_the_mean_line_of_all_its_sites_eV": {"r²SCAN": 2.64, "HSE06": 2.72, "PBEsol": 2.58}, "agreement_between_methods": "The three methods agree on the sign. They span 0.17 eV, or 6% of their mean size.", "parts_in_r²SCAN_eV": {"initial_state": 3.0, "screening": -0.12}, "alignment_and_images_included_in_r²SCAN_eV": 0.43, "reference_sites_in_r²SCAN": [{"share": 0.5, "neighbours": "4 Hf at 2.14 to 2.25 Å", "Bader_charge_e": -1.35, "shift_from_the_mean_eV": 0.24}, {"is_this_atom's": true, "share": 0.5, "neighbours": "3 Hf at 2.04 to 2.14 Å", "Bader_charge_e": -1.29, "shift_from_the_mean_eV": -0.24}]}], "structure_in_r²SCAN": {"shape": "One N lies between the sites, with 2 O at 1.44 to 1.49 Å, 1 Nb at 2.07 Å and 1 Hf at 2.60 Å. One Nb lies on a 7-fold site of Hf, with 7 O at 2.03 to 2.19 Å and 1 N at 2.07 Å. Those two atoms are 2.07 Å apart.", "largest_force_eV_per_Å": 0.03, "triplet_above_the_closed_shell_at_this_structure_and_k_point_eV": 3.16, "nearest_and_most_shifted_atoms": {"columns": "atom, x, y and z (Å from the defect's middle), Bader charge (e), and initial-state shift (eV; Hf 4f, N 1s, Nb 3d and O 1s) from its own site in the perfect crystal, or for one of the defect's own atoms from its reference", "rows": ["N1 -0.873 0.035 0.558 -0.07 +5.89", "Nb2 0.873 -0.035 -0.558 +2.72 +0.02", "O3 -0.659 1.386 0.094 -0.89 +3.00", "O4 -1.066 -0.833 -0.635 -0.90 +3.11", "O5 2.262 1.135 -1.454 -1.29 +0.90", "O6 1.723 -1.475 -1.705 -1.30 +0.92", "O7 1.380 -1.452 0.820 -1.29 +0.77", "O8 0.000 0.623 -2.344 -1.26 +0.76", "O9 1.713 1.049 1.062 -1.31 +0.89", "O10 -0.957 0.816 2.885 -1.27 +0.37", "O11 -1.524 -2.021 1.858 -1.28 +0.29", "Hf12 -2.583 -0.373 2.479 +2.67 +0.40", "O13 -3.326 1.118 1.104 -1.34 +0.29", "Hf14 0.256 2.258 2.145 +2.65 +0.60", "O15 -2.876 1.168 -1.517 -1.35 +0.45", "Hf16 -2.286 -2.658 -0.034 +2.65 +0.60", "Hf17 -1.815 -0.341 -2.748 +2.65 +0.62"]}, "references": {"N_O(-1)": "One N lies on a 4-fold site of O, with 4 Hf at 2.10 to 2.17 Å and 4 O at 2.57 to 2.70 Å. The site of O that holds N is of kind 1 of 2, which has 4 Hf at 2.14 to 2.25 Å in the perfect crystal.", "Nb_Hf(+1)": "One Nb lies on a 7-fold site of Hf, with 7 O at 1.93 to 2.24 Å."}, "primitive_cell_Å": ["5.1136 0.0000 -0.0068", "0.0000 5.1816 0.0000", "-0.8647 0.0000 5.2237"], "supercell_matrix": [[-1, 2, -1], [1, 2, 1], [2, -1, -1]], "nearest_image_Å": 12.4}, "run_times": ["r²SCAN relaxation in VASP, with core levels and a triplet's single point, 3 runs (144 to 145 atoms): 472 to 2,236 s each on 16 vCPUs (AMD EPYC, Intel Xeon).", "r²SCAN relaxation of the perfect cell in VASP, with core levels and Bader charges (144 atoms): 341 s on 16 vCPUs (AMD EPYC).", "r²SCAN single point in VASP, and its Bader charges in critic2, 4 runs (144 to 145 atoms): 223 to 277 s each on 16 vCPUs (AMD EPYC, Intel Xeon).", "r²SCAN single points without a core hole and with each, in VASP, from a semilocal warm-up, 4 runs (144 to 145 atoms): 404 to 1,144 s each on 16 vCPUs (AMD EPYC, Intel Xeon).", "HSE06 single point without a core hole, in VASP, from a semilocal warm-up, 4 runs (144 to 145 atoms): 1,096 to 1,887 s each on 16 vCPUs (AMD EPYC, Intel Xeon).", "HSE06 single point with a core hole, in VASP, from a semilocal warm-up, 7 runs (144 to 145 atoms): 1,254 to 2,284 s each on 16 vCPUs (AMD EPYC, Intel Xeon).", "PBEsol single points without a core hole and with each, in VASP, from a semilocal warm-up, 4 runs (144 to 145 atoms): 357 to 595 s each on 16 vCPUs (AMD EPYC, Intel Xeon).", "PBEsol single point without a core hole, in VASP, from a semilocal warm-up (144 atoms): 222 s on 16 vCPUs (AMD EPYC)."]}